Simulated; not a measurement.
{"property": "formation energy and charge levels of a defect in a 2D semiconductor or insulator", "host": "monolayer GaTe (GaSe type)", "formula": "GaTe", "defect": "an adatom of Na", "symbol": "Na_ad", "series": ["Adatoms on monolayer GaTe, with what is put in changing", "Monolayers with Na as an adatom, with the host changing"], "method": "Plane-wave PAW DFT in our DFT code, on a free-standing monolayer that repeats only in its plane, with no symmetry and no vibrations. r²SCAN+rVV10 made 79 rough relaxations in a cell of 36 sites at one k-point, from different sites, remade bonds, random moves and net spins, and from the lowest neutral shapes among 120 relaxations in a learned potential. The search had no starts from the learned potential PET-MAD. In 3,051 other cases its starts gave a neutral form over 0.1 eV (4% of a typical gap) below the other first starts' in 1.0%, and such a form of another defect in 2.4%. That test covered only neutral states. r²SCAN+rVV10 relaxed the lowest few at each charge in the main cell of 144 sites at Γ, and HSE06, which has no dispersion here, relaxed the lowest few of those, and each charge's shape at the next. r²SCAN+rVV10 also tried HSE06's lowest. rev-vdW-DF2 relaxed only r²SCAN+rVV10's lowest, or failing that HSE06's. Each of these three functionals has its own lattice, which is held. Forces were brought under 0.025 eV/Å. The charges from −2 to +2 were tried. The screened hybrid is a single point on HSE06's structure. It is r²SCAN with a share of exact exchange that follows the sheet's calculated screening, from 11% at short range to 100% at long range. Spin–orbit coupling is only in the values that name it, which are single points with any moment along the normal. Each listed charge's lowest state in the main cell was tested by our DFT code's search for lower electronic states. A charged cell is corrected to a lone defect by our own form of the dielectric-slab correction (after Komsa and others, Phys. Rev. X 4, 031044), with r²SCAN+rVV10's static polarisabilities and the far atoms' potentials.", "lab_check_and_known_error": "This kind missed its lab check for levels, sites and ionisation energies, and passed it for the type of doping. The levels were measured by tunnelling in Mo and W dichalcogenides on substrates, while these sheets are free, and are themselves uncertain by 0.1 to 0.35 eV. With spin–orbit shifts added, HSE06's one-electron levels missed 21 measured depths by 0.30 eV on average (14% of the gap, against a mark of 10%), mostly by being shallower, and ordered 87% of clearly different pairs rightly. Its charge transition levels missed 12 by 0.29 eV (15%), the screened hybrid's by 0.27 (14%), and both ordered only 55% rightly. HSE06 had the measured type of doping in 24 of 26 cases, and the site, shape or spin in 10 of 14, some of them measured on thicker crystals, and two hosts' ionisation energies missed by 3% on average. Before doubtful measurements were set aside those were 25 of 29, 10 of 15 and, for three hosts, 6%. No formation energy was checked against a measurement. In r²SCAN+rVV10, and mostly in Mo and W dichalcogenides, a cell about twice as large moved formation energies and levels by 0.02 eV on average (under 1% of the mean energy or gap), though a shallow carrier's can move by 0.2. In that functional VASP repeated 49 formation energies to 0.02 eV on average (0.7% of their mean size), and 99 levels to under 0.01 eV (0.3% of the gap). In 59 cases from across this kind, a search with three times the starts found an HSE06 state that was over 0.1 eV lower (4% of a typical gap) at 10 of 195 charges, by up to 0.85 eV, though at none in a Mo or W dichalcogenide.", "definitions": "A defect counts as named while its guests stay near their sites and no other atom leaves its own by most of a bond. Other defects of the same atoms, such as swaps, weren't searched in full. Charge transition levels are thermodynamic, between the lowest shapes and spins found at each charge, and include the weakly screened energy of charging a sheet in vacuum. Of the band gaps, only the screened hybrid's and G₀W₀'s have that energy too, so a level just beyond another method's edge (a negative depth) can be inside a free sheet's gap. The screened hybrid's depths can be a few tenths of an eV too large, as its gap is mostly wider than G₀W₀'s and lacks spin–orbit coupling. A substrate or a dielectric would narrow the gap, and make donors and acceptors shallower. A carrier spreads over the cell if its mean weight on the outer half of the atoms is over 60% of that on all. A charge that is only such a carrier isn't counted, and a method that doesn't hold a charge has no value for its levels. A defect that is positive at mid-gap acts as a donor, and one that is negative as an acceptor, while a neutral one may still be a deep trap. There two charges are given where a level lies within 0.1 eV, and a neutral defect's spread carrier counts as given up. The screening length is 2π times the in-plane polarisability. One-electron levels are Kohn–Sham eigenvalues above that method's valence band, aligned by the far atoms with no charge correction. They're among the ten bands on either side of the last filled one, less those that spread over the cell. Without spin or spin–orbit coupling each holds two electrons. HSE06's solid reservoirs have r²SCAN+rVV10's cells, which are scaled to its own minimum unless they hold layers, chains or molecules. In a limit that is rich in one of the host's elements, the monolayer sets the other's, and no further compound is considered. A method in which the monolayer is unstable against its elements has no such limits. Heights count from the bent sheet, and nearest atoms are in Å from the defect's middle, with z along the normal. Moments are Hirshfeld's. A small v is a vacancy.", "notes": ["At the charge +2, r²SCAN+rVV10 didn't hold a further hole at the defect.", "At the charge -1, r²SCAN+rVV10 didn't hold a further electron at the defect.", "At the charge -2, r²SCAN+rVV10 didn't hold a further electron at the defect."], "host_values": {"lattice_constants_Å": {"HSE06": [4.091], "r²SCAN+rVV10": [4.064], "rev-vdW-DF2": [4.107]}, "bonds_in_HSE06_Å": {"Ga–Ga": [2.45], "Ga–Te": [2.67]}, "band_gap_eV": {"HSE06": 2.17, "screened hybrid": 2.83, "r²SCAN+rVV10": 1.85, "rev-vdW-DF2": 1.45, "r²SCAN+rVV10 with spin–orbit coupling": 1.71, "G₀W₀ from r²SCAN, on HSE06's structure": 2.87}, "valence_band_from_the_vacuum_eV": {"HSE06": -5.73, "screened hybrid": -6.09, "r²SCAN+rVV10": -5.54, "rev-vdW-DF2": -5.5, "r²SCAN+rVV10 with spin–orbit coupling": -5.41}, "static_screening_length_in_r²SCAN+rVV10_Å": 44.5, "carriers_trapped_by_the_perfect_sheet": {"about": "In the same cells and methods, the sheet with no defect was searched for a pair of holes or of electrons that traps itself, from joined atoms and broken bonds, and in HSE06 for a single carrier, from a few distortions. A positive depth means that they are lower trapped than in the band, and a negative one that the state is metastable. No barrier to trapping was calculated, and none of this was checked against a measurement.", "states": [{"carriers": "a hole", "structure_in_HSE06": "No bond is made or broken. The largest moment is 0.07 μB, on Te.", "transition": "(+1/0)", "above_the_valence_band_eV": {"HSE06": -0.29, "screened hybrid": 0.07}}]}, "formation_energy_eV_per_formula_unit": {"HSE06": -0.93, "r²SCAN+rVV10": -0.72, "rev-vdW-DF2": -0.58}}, "formation_energy_when_neutral_eV": {"caution": "Some of these results are doubtful; see the notes after them.", "from bcc Na": {"HSE06": 0.28, "r²SCAN+rVV10": 0.1, "rev-vdW-DF2": -0.09}, "notes_on_the_results": {"caution": ["A carrier spreads over the cell, so this value depends on the cell's size. In r²SCAN+rVV10 it moves by +0.16 eV from Γ to the zone's boundary."]}}, "energy_released_as_the_free_neutral_atom_joins_the_sheet_eV": {"HSE06": 0.77, "r²SCAN+rVV10": 1.04, "rev-vdW-DF2": 1.11}, "charge_with_the_Fermi_level_at_mid_gap": {"HSE06": "+1", "screened hybrid": "+1", "r²SCAN+rVV10": "+1", "rev-vdW-DF2": "+1"}, "charges_stable_within_the_gap": {"HSE06": [1, 0], "screened hybrid": [1, 0]}, "charge_transition_levels": [{"transition": "(+1/0)", "caution": "Some of these results are doubtful; see the notes after them.", "from_the_vacuum_eV": {"HSE06": -3.98, "screened hybrid": -3.97, "r²SCAN+rVV10": -4.07, "rev-vdW-DF2": -4.43, "r²SCAN+rVV10 with spin–orbit coupling": -4.07}, "above_the_valence_band_eV": {"HSE06": 1.75, "screened hybrid": 2.12, "r²SCAN+rVV10": 1.47, "rev-vdW-DF2": 1.07, "r²SCAN+rVV10 with spin–orbit coupling": 1.34}, "below_the_conduction_band_eV": {"HSE06": 0.42, "screened hybrid": 0.72, "r²SCAN+rVV10": 0.38, "rev-vdW-DF2": 0.38, "r²SCAN+rVV10 with spin–orbit coupling": 0.37}, "notes_on_the_results": {"caution": ["A carrier spreads over the cell, so this is a shallow, band-like level whose depth is mostly set by the cell's size, above all in the screened hybrid. In r²SCAN+rVV10 it moves by +0.16 eV from Γ to the zone's boundary."]}}], "agreement_of_the_methods": "HSE06, r²SCAN+rVV10 and rev-vdW-DF2 disagree on the sign of the formation energy from the elements, and span 0.37 eV, or 132% of the largest. HSE06, screened hybrid, r²SCAN+rVV10 and rev-vdW-DF2 agree on its charge at mid-gap. From the vacuum, the 4 functionals' (+1/0) levels span 0.46 eV, or 21% of HSE06's gap.", "states": [{"charge": 1, "method": "HSE06", "net_spin_μB": 0, "structure": "One Na lies 2.09 Å beyond the sheet's outer plane of atoms, in line with a site of Ga along the normal, with 3 Te at 3.18 Å and 1 Ga at 3.45 Å.", "Bader_charges_e": ["Na +0.88"], "one_electron_levels_in_the_gap_eV": {"HSE06": [], "r²SCAN+rVV10 with spin–orbit coupling": []}, "charge_correction_eV": 0.78, "nearest_atoms": ["Na 0.00 0.00 4.51", "Te 0.00 2.35 2.36", "Te 2.03 -1.18 2.36", "Te -2.04 -1.18 2.36", "Ga 0.00 0.00 1.06"], "next_states_found": [{"higher_by_eV": {"HSE06": 0.0}, "net_spin_μB": 0, "structure": "One Na lies 2.07 Å beyond the sheet's outer plane of atoms, in a hollow, with 3 Te at 3.18 Å."}]}, {"charge": 0, "method": "HSE06", "net_spin_μB": 1, "structure": "One Na lies 2.05 Å beyond the sheet's outer plane of atoms, in a hollow, with 3 Te at 3.13 Å.", "Bader_charges_e": ["Na +0.85"], "electrons_spread_over_the_cell": 1, "one_electron_levels_in_the_gap_eV": {"HSE06": [], "r²SCAN+rVV10 with spin–orbit coupling": []}, "nearest_atoms": ["Na 0.00 0.00 4.49", "Te -0.01 -2.35 2.42", "Te 2.03 1.18 2.42", "Te -2.04 1.18 2.42", "Ga 2.06 -1.19 1.17", "Ga -2.08 -1.19 1.17", "Ga -0.01 2.40 1.17"], "next_states_found": [{"higher_by_eV": {"HSE06": 0.04}, "net_spin_μB": 1, "structure": "One Na lies 2.03 Å beyond the sheet's outer plane of atoms, in line with a site of Ga along the normal, with 3 Te at 3.12 (×2) and 3.16 Å and 1 Ga at 3.39 Å."}]}], "lowest_neutral_shapes_of_the_search": [{"method": "r²SCAN+rVV10, roughly, in the small cell", "above_the_lowest_eV": 0.0, "net_spin_μB": 1, "structure": "One Na lies 2.00 Å beyond the sheet's outer plane of atoms, in line with a site of Ga along the normal, with 3 Te at 3.10 Å and 1 Ga at 3.34 Å."}, {"method": "r²SCAN+rVV10, roughly, in the small cell", "above_the_lowest_eV": 0.0, "net_spin_μB": 1, "structure": "One Na lies 1.98 Å beyond the sheet's outer plane of atoms, in a hollow, with 3 Te at 3.09 (×2) and 3.11 Å."}], "run_times": ["r²SCAN+rVV10 single point in our DFT code (36 atoms): 15 s on 4 vCPUs (AMD EPYC).", "r²SCAN+rVV10 rough relaxations of the search, up to eight in turn, in our DFT code, 17 runs (37 atoms): 24 to 9,076 s each on 4 vCPUs (AMD EPYC, AMD EPYC 9755).", "relaxations with a learned potential, and not DFT (37 atoms): 8 s on one shared H100.", "r²SCAN+rVV10 single point in our DFT code, 4 runs (144 to 145 atoms): 76 to 434 s each on 16 vCPUs (AMD EPYC, AMD EPYC 9755, Intel Xeon 6975P-C).", "r²SCAN+rVV10 relaxation in our DFT code, 8 runs (145 atoms): 92 to 3,366 s each on 16 vCPUs (AMD EPYC, AMD EPYC 9755).", "HSE06 single point in our DFT code (144 atoms): 19 s on one H200.", "HSE06 relaxation in our DFT code, 5 runs (145 atoms): 16 to 33 s each on one H200.", "HSE06 search for a lower electronic state in our DFT code, 4 runs (145 atoms): 47 to 60 s each on one H100.", "r²SCAN+rVV10 search for a lower electronic state in our DFT code, 4 runs (145 atoms): 428 to 983 s each on 16 vCPUs (AMD EPYC 9755, Intel Xeon 6975P-C).", "screened hybrid single point in our DFT code (144 atoms): 62 s on one H200.", "screened hybrid single point with a search for a lower electronic state in our DFT code, 2 runs (145 atoms): 75 to 197 s each on one H100.", "rev-vdW-DF2 single point in our DFT code (144 atoms): 58 s on 16 vCPUs (AMD EPYC).", "rev-vdW-DF2 relaxation with a search for a lower electronic state in our DFT code, 2 runs (145 atoms): 238 to 597 s each on 16 vCPUs (AMD EPYC 9755).", "r²SCAN+rVV10 spin–orbit single point in our DFT code (144 atoms): 23 s on one H200.", "r²SCAN+rVV10 spin–orbit single point with a search for a lower electronic state in our DFT code, 2 runs (145 atoms): 20 to 59 s each on one H100."]}